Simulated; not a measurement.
{"formula": "Ba2Ti11O24", "space_group": "P1", "property": "band gap under pressure", "method": {"name": "r²SCAN, from cells of slightly less and more volume with the shape and atoms relaxed, at 0 K", "program": "dft", "known_error": "In our tests of r²SCAN on nine mostly stiff crystals without moments, the gap's dE/d ln V was on average 1.0 eV from the measured one and its dE/dP 7 meV per GPa, though a soft crystal's error per GPa can be many times that."}, "notes": ["The remaining notes are on the crystal's structure and ground state.", "In a wide-gap oxide of Ti, V, Nb, Ta, Mo or W, the gap in r²SCAN is typically 0 to 15% below the measured edge of absorption, by our tests."], "structure": {"cell": {"a": 7.144, "b": 7.418, "c": 8.898, "alpha": 77.91, "beta": 77.63, "gamma": 84.85}, "sites": [["Ba", "1a", -0.0036, -0.0166, 0.0109], ["Ba", "1a", 0.0157, 0.0104, 0.4391], ["Ti", "1a", 0.2054, 0.5427, 0.7561], ["Ti", "1a", 0.2117, 0.541, 0.4204], ["Ti", "1a", 0.2197, 0.5194, 0.0925], ["Ti", "1a", 0.5, 0.1664, 0.9462], ["Ti", "1a", 0.4989, 0.1859, 0.6048], ["Ti", "1a", 0.5209, 0.1694, 0.2651], ["Ti", "1a", 0.5349, 0.8195, 0.4817], ["Ti", "1a", 0.5348, 0.8181, 0.8375], ["Ti", "1a", 0.8258, 0.4906, 0.3245], ["Ti", "1a", 0.8278, 0.4848, 0.004], ["Ti", "1a", 0.8415, 0.4577, 0.6691], ["O", "1a", 0.0464, 0.641, 0.931], ["O", "1a", 0.0474, 0.6461, 0.603], ["O", "1a", 0.0544, 0.6497, 0.2641], ["O", "1a", 0.3218, 0.3952, 0.5963], ["O", "1a", 0.3264, 0.395, 0.9247], ["O", "1a", 0.3398, 0.4068, 0.2626], ["O", "1a", 0.3632, 0.0905, 0.1489], ["O", "1a", 0.3655, 0.0658, 0.8159], ["O", "1a", 0.3735, 0.0702, 0.4731], ["O", "1a", 0.3507, 0.7287, 0.0121], ["O", "1a", 0.3564, 0.7392, 0.3896], ["O", "1a", 0.3777, 0.7274, 0.6969], ["O", "1a", 0.6486, 0.2859, 0.7236], ["O", "1a", 0.6595, 0.2865, 0.4011], ["O", "1a", 0.6694, 0.2695, 0.0569], ["O", "1a", 0.6514, 0.9482, 0.6178], ["O", "1a", 0.6678, 0.9567, 0.9271], ["O", "1a", 0.6882, 0.9641, 0.2993], ["O", "1a", 0.7062, 0.6075, 0.8319], ["O", "1a", 0.7131, 0.618, 0.4952], ["O", "1a", 0.7141, 0.6061, 0.1613], ["O", "1a", 0.9808, 0.3551, 0.8253], ["O", "1a", 0.9846, 0.3567, 0.1634], ["O", "1a", 0.9841, 0.3625, 0.4936]], "relaxed_in": "r²SCAN", "starting_structure": "a calculated one from the Materials Project"}, "values": {"gap_slope_with_pressure_meV_per_GPa": 11.6, "gap_slope_with_log_volume_eV": -1.4, "least_direct_gap_slope_with_log_volume_eV": null, "hydrostatic_bulk_modulus_GPa": 120}, "ground_state": {"method": "r²SCAN", "program": "dft", "energy_above_hull_meV_per_atom": 29, "band_gap_eV": 3.16, "magnetic_order": "none"}, "notes_on_the_results": {"notes": ["With 2% less and more volume (steps of 0.02 in ln V), and the shape and atoms relaxed, the pressure changes by +2.53 and −2.29 GPa, which is a bulk modulus of 120 GPa. Each 1% of volume changes a by 0.54%, b by 0.20% and c by 0.23%, and the angles too.", "The r²SCAN gap changes by +31 meV when squeezed and by −25 meV when stretched, so dE/d ln V is −1.40 eV and dE/dP is 11.6 meV per GPa.", "The least direct gap is given no slope, since the cell folds the bands of a smaller one."]}, "run_times": {"this_property": ["r²SCAN relaxation in a fixed cell, 11 runs (37 atoms, 100 k-points): from 1.7 min (3 steps) to 8.7 min (7 steps) on 16 vCPUs, summing to 35 min.", "r²SCAN single point with band energies, 3 runs (37 atoms, 24 k-points): from 30 s (bands at 55 k-points) to 39 s (bands at 56 k-points) on 16 vCPUs (AMD EPYC), summing to 1.8 min.", "Together these used 9.9 vCPU-hours."]}}